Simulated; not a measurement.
{"formula": "K2BaMnV2O8", "space_group": "P-3m1", "property": "core-level shift in X-ray photoemission", "of": {"line": "Ba 3d", "reference": "barium, in space group 229"}, "method": {"name": "r²SCAN without a U or spin–orbit coupling, with a core electron taken out of one atom in a supercell of 84 atoms, and the valence electrons relaxed (ΔSCF). Our own script subtracts the reference crystal's result", "program": "VASP 6.6.1, with our DFT code and pydefect 0.10.1 for a charged supercell's images", "known_error": "Our only tests on magnets were ten lines of Fe, Co, Ni, NiO, Co₃Sn₂S₂, CuBi₂O₄ and VN (to which r²SCAN gives moments), of which divalent Cu's lay 1.5 eV below the measured one, and the others from 0.7 below to 0.4 above, while in ionic oxides without moments most lines were about 1 eV too high."}, "notes": ["The hole leaves the supercell charged. The screening part includes a correction of +0.46 eV for its periodic images, with the electrons' permittivity of 3.7 to 3.8 that our DFT code gives in PBEsol+U.", "Counted from the valence band's top, as the known error's measurements of such crystals are too, a shift tells as much of that top as of the atom's charge. Counted from the Fermi level, as most spectra are, the line would lie higher by up to that top's real distance from the conduction band. The top is r²SCAN's, whose error differs between kinds of state, so a small shift between two crystals with unlike tops may be the functional's.", "A positive shift is a higher binding energy than the reference's. The initial-state part is from the level's depth in the ground state, and the screening part is positive where the hole is screened less well than in the reference. Satellites, vibrations and surfaces are left out.", "The level's depth is from the crystal's own cell, and the screening part from two runs of the supercell with the same settings, with the hole and without. There the hole's atom is a species of its own, and the others may have softer PAW files.", "The reference was calculated at its measured structure.", "The remaining notes are on the crystal's structure and ground state.", "In our tests on oxides of divalent Mn or Ni, the gap in r²SCAN with a U was mostly too narrow, by up to 1.8 eV.", "r²SCAN+U can choose the wrong magnetic order, or give one to a crystal that really has none."], "caution": "The crystal's structure or ground state is in some doubt; see the notes after the results.", "structure": {"cell": {"a": 5.707, "c": 7.367}, "sites": [["K", "2d", "1/3", "2/3", 0.3442], ["Ba", "1a", 0, 0, 0], ["Mn", "1b", 0, 0, 0.5], ["V", "2d", "1/3", "2/3", 0.7695], ["O", "2d", "1/3", "2/3", 0.9968], ["O", "6i", 0.1697, 0.8303, 0.6877]], "relaxed_in": "r²SCAN+U (U = 1.7 eV on Mn and 1 eV on V)", "starting_structure": "a measured one from the Crystallography Open Database"}, "values": {"binding_energy_from_the_valence_band_top_eV": 779.9, "binding_energy_shift_eV": -0.6, "initial_state_part_eV": -2.71, "screening_part_eV": 2.12, "counted_from": "the valence band's top", "reference_counted_from": "the Fermi level"}, "ground_state": {"method": "r²SCAN+U", "program": "our DFT code", "energy_above_hull_meV_per_atom": 0, "magnetic_order": "ferromagnetic", "kind_of_order_is_decided_in_this_method": false}, "notes_on_the_results": {"notes": ["The spins were started in the crystal's ferromagnetic order, but without its U. The reference, barium, is calculated with no moments allowed, so any shift includes what the moments themselves do.", "The remaining notes are on the crystal's structure and ground state.", "The magnetic order is undecided, since the lowest states are too close to rank with confidence.", "The gap depends on the order: in r²SCAN+U and on the same k-points, another state, with opposed spins and no net moment, has a gap that is 0.05 eV wider."]}, "run_times": {"this_property": ["Our DFT code, PBEsol+U DFPT permittivity and Born charges with their ground state (14 atoms, 100 k-points, further k-points of its own for the field's response, spin-polarised): 22 s on 16 vCPUs (AMD EPYC).", "pydefect, image-charge correction: 2 s on 4 vCPUs (AMD EPYC).", "Its runs, timed or not, include those on its reference."]}}